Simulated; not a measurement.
{"formula": "YNi2RuGa4", "space_group": "R-3m", "property": "relaxed structure and formation energy", "method": {"name": "r²SCAN", "program": "dft", "known_error": "On alloys and other crystals with few anions or none in our tests, it missed measured formation enthalpies by 0.05 eV per atom and volumes by 1.5% on average. Its competing phases and elements may have used any of our builds. Put on one zero, their energies agreed within 0.13 meV per atom in nine of ten, but about one magnetic run in fifty ended in another state."}, "notes": ["A learned potential took the relaxation's first steps, and DFT finished it. No distortion of lower symmetry was looked for, except any that an order of spins or orbitals brings, so the crystal may be unstable against one.", "The hull is built from a list of measured and predicted phases of these elements, in the same method. Most of those were relaxed by a learned potential and then loosely by DFT, which in a few left the potential's cell as it was.", "In our tests the cohesive energies of 22 transition metals missed by 0.4 eV per atom on average, and a compound carries its elements' errors in proportion.", "The states at the Fermi level are averaged over about 0.1 eV.", "A label such as Ga1 counts that element's sites, in the structure's order.", "Our list of phases has no other structure of this formula, so none was compared."], "structure": {"cell": {"a": 4.056, "c": 26.279}, "sites": [["Y", "3a", 0, 0, 0], ["Ni", "6c", 0, 0, 0.2321], ["Ru", "3b", 0, 0, 0.5], ["Ga", "6c", 0, 0, 0.13], ["Ga", "6c", 0, 0, 0.4028]], "relaxed_in": "r²SCAN", "before_relaxation": {"source": "a calculated one from the Alexandria database", "space_group": "R-3m", "cell": {"a": 4.102, "c": 26.446}, "sites": [["Y", "3a", 0, 0, 0], ["Ni", "6c", 0, 0, 0.233], ["Ru", "3b", 0, 0, 0.5], ["Ga", "6c", 0, 0, 0.1299], ["Ga", "6c", 0, 0, 0.4018]]}}, "values": {"formation_energy_eV_per_atom": -0.481, "energy_above_hull_meV_per_atom": 77, "cohesive_energy_eV_per_atom": 4.37, "band_gap_eV": 0.0, "states_at_fermi_level_per_eV_per_atom": 0.42, "unenhanced_sommerfeld_coefficient_mJ_per_K2_per_mol_of_atoms": 0.99, "density_g_per_cm3": 7.8, "volume_Å3_per_atom": 15.6, "magnetic_order": "none", "dimensions_of_bonding": 3, "is_polar": false, "nearest_neighbours_Å": {"Ni–Ga": 2.46, "Ru–Ga": 2.53, "Y–Ga": 2.97}, "neighbours": {"Y": "6 Ga at 2.97 Å [octahedron, angles 86 to 94°]", "Ni": "7 Ga (3 at 2.46, 3 at 2.49 and 1 at 2.68 Å) and 3 Ru at 2.91 Å", "Ru": "8 Ga (6 at 2.53 and 2 at 2.55 Å) and 6 Ni at 2.91 Å", "Ga1": "4 Ni (3 at 2.46 and 1 at 2.68 Å), 3 Ru at 2.53 Å and 3 Ga at 2.83 Å", "Ga2": "3 Ni at 2.49 Å, 1 Ru at 2.55 Å, 3 Ga at 2.83 Å and 3 Y at 2.97 Å"}, "shortest_distances_of_other_pairs_Å": {"Y–Ni": 3.54}, "lowest_mixture_of_other_formulas": [{"formula": "Y2Ni3Ga5", "space_group": "Ibam", "share_of_atoms": 0.625, "formation_energy_eV_per_atom": -0.649, "structure_is_from": "Alexandria"}, {"formula": "NiRu2Ga3", "space_group": "Cmmm", "share_of_atoms": 0.375, "formation_energy_eV_per_atom": -0.408, "structure_is_by_analogy": true}], "energy_above_that_mixture_meV_per_atom": 77}, "notes_on_the_results": {"notes": ["The formation energy is relative to hcp Y (ferromagnetic in r²SCAN, unlike the real metal; the moments lower that metal by about 40 meV per Y atom), ferromagnetic fcc Ni, hcp Ru and α-Ga.", "No lower state came from starting with parallel or opposed spins."]}, "run_times": {"relaxation_and_ground_state": ["The learned potential PET-OMat, first guess at the structure, which DFT may not use (8 atoms): 7 s on 4 vCPUs (AMD EPYC).", "r²SCAN single point, 7 runs (8 atoms): from 9 s (338 k-points, spin-polarised, light settings) to 23 s (100 k-points, spin-polarised) on 4 vCPUs, summing to 1.7 min.", "r²SCAN single point, 3 runs (16 atoms, spin-polarised, light settings): from 6 s (169 k-points) to 12 s (196 k-points) on 16 vCPUs (AMD EPYC), summing to 28 s.", "r²SCAN relaxation (8 atoms, 392 k-points, 5 steps): 12 s on 16 vCPUs (Intel Xeon).", "r²SCAN single point with band energies (8 atoms, 432 k-points, bands at 208 k-points): 7 s on 16 vCPUs (AMD EPYC).", "Together these used 20 vCPU-minutes."]}}